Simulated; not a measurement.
{"title": "SiH₄(g) → SiH₃* + H*, at an adatom and the nearest rest atom (bare Al and bare Al) on AlN(0001)-2×2 with Al adatoms", "sort": "dissociative adsorption", "process": "epitaxy on AlN from the vapour, or its doping, pretreatment or contamination", "equation": "SiH₄(g) → SiH₃* + H*", "surface": "AlN(0001)-2×2 with Al adatoms: the face that ends in Al, with one adatom over a second-layer atom (the T4 site) and one rest atom in each 2×2 unit. It is clean. The site is an adatom and the nearest rest atom (Al and Al), which are bare. In the equation, * marks a group on the surface.", "molecules": ["silane"], "series": [{"series": "dissociative adsorption, as the crystal changes (reaction: SiH₄(g) → SiH₃* + H*; face: (0001)-2×2 with metal adatoms; cover of the other sites: none; site: an adatom and the nearest rest atom)", "what_changes": "the crystal", "here": "AlN, at an adatom and the nearest rest atom (bare Al and bare Al)"}, {"series": "dissociative adsorption, as the reaction changes (crystal: AlN; face: (0001)-2×2 with metal adatoms; cover of the other sites: none; at an adatom and the nearest rest atom (bare Al and bare Al))", "what_changes": "the reaction", "here": "SiH₄(g) → SiH₃* + H*"}, {"series": "dissociative adsorption, as the face changes (reaction: SiH₄(g) → SiH₃* + H*; crystal: AlN; cover of the other sites: none)", "what_changes": "the face", "here": "(0001)-2×2 with metal adatoms, at an adatom and the nearest rest atom (bare Al and bare Al)"}], "method": {"slab": "The slab has 8 atomic layers, and was built at the bulk's r²SCAN+rVV10 lattice constants. Its lowest two layers are held, as is the underside's ending of H on three dangling bonds in four and BF₃ on the fourth. The top's reconstruction and cover were chosen, and weren't tested against others. For this record DFT relaxed all but the 45 held atoms of the slab's 120 (Al₅₁B₃N₄₈H₉F₉), in a periodic cell of 10.75 by 10.75 Å at 120° (1.00 nm²) that is 27.5 Å high. Any DFT that went into making the slab beforehand, as for its lattice constants, was done in our DFT code, another plane-wave PAW code.", "dft": "Plane-wave PAW DFT in VASP 6.6.1, with a cutoff of 500 eV, a 2×2 mesh of k-points shifted from Γ by 0.5 and 0.5 of a step, Gaussian smearing of 0.02 eV and a dipole correction. Each gas is one molecule in a box, at the same cutoff. The PAW datasets are VASP's Al, B_GW, F_GW_new, H_GW, N_GW_new and Si, whose projectors are applied in real space on slabs. Structures were converged on r²SCAN+rVV10's own forces, to 0.03 eV/Å unless a doubt says otherwise, by our optimiser, in which a learned potential only chooses the next point. Each energy is then a single point from a fresh start, with its total moment held at a whole number. Where a closed shell on a slab had orbitals that polarise easily, or a narrow gap, a start with opposed moments was tried too, and a triplet if that won, if the gap was narrow or, in r²SCAN+rVV10, if one atom had filled and empty levels close together. A molecule with a small gap was tried at other total moments. Other methods began from r²SCAN+rVV10's moments, and on a slab kept an open shell's total. The lowest state is given, and that search can miss a lower one. The values in HSE06-D3(BJ), rev-vdW-DF2 and RPBE are such single points on r²SCAN+rVV10's structures, and not those methods' own minima or saddles. RPBE has no dispersion term, so can put a state that dispersion binds, as it does a large adsorbed molecule, far too high. Short launches in RPBE start each run, seed its spins, and print the charges of r²SCAN+rVV10's orbitals, which they then hold still. Their energies and forces, of which VASP can warn, aren't used.", "search": "Paths were searched with the potential PET-MAD (PET-MAD-S 1.6, learned from r²SCAN without spin), with D3(BJ) added. From 2 choices of reacting atoms it relaxed 110 poses with the bonds half made, tried to climb from 17 of them to saddles, and drove the bonds from 10 other starts, and found 7 paths, repeats included. The choices were of these sorts: SiH₃ goes to the Al adatom and H to the Al rest atom; SiH₃ goes to the Al rest atom and H to the Al adatom. 2 of the lowest paths were then tried in DFT. The record gives one that runs downhill from the gas if there is one, and otherwise the lowest, preferring those without side reactions. Each saddle has a negative curvature in DFT, and was followed down on both sides. A lower path, or another reaction altogether, may exist. Any barrier between the gas and the path's start wasn't searched for in DFT.", "zero_point_terms": "They are harmonic, from the vibrations of 13 atoms at and around the reacting bonds, with all the others held. Each is for r²SCAN+rVV10's own states, and needn't suit a method whose value is between others. DFT's are from central differences of 0.03 Å, which soften the turning of an X–H, so that a free H₂'s or HF's reads up to about 200i cm⁻¹. "}, "known_errors": ["This sort of step missed our check against measurements. Against 3 measured activation energies of hydrides' and HCl's sticking on Si(001) and Ge(001), with zero-point terms added and the lowest of our mechanisms for each, r²SCAN+rVV10 was off by 0.33 eV on average (98% of their mean size), and too low in each. On the same structures the error was 0.26 eV (77%) in HSE06-D3(BJ), 0.21 eV (62%) in rev-vdW-DF2, 0.19 eV (57%) in RPBE. An apparent activation energy of sticking is only a rough measure of the saddle's energy from the gas. These checks, and any counts of repeated searches, are from calculations in our DFT code, another code. On our DFT code's structures for 81 cases, VASP's barriers and energies differed from that code's by a mean 0.016 eV in r²SCAN+rVV10 (1.4% of their mean size), by 0.009 eV or less in HSE06-D3(BJ) and RPBE (under 1%), and by 0.031 eV in rev-vdW-DF2 (3%). In the 38 quickest of 64 cases that were repeated whole, r²SCAN+rVV10's values differed by a median 0.013 eV (1%). But three of those searches ended with another path or site, and had values up to fourfold, or 1.5 eV, apart.", "In 94 random steps of this kind, a second search with two to four times the tries found a path more than 0.1 eV lower, or one with no barrier, in 6, where barriers averaged 1.0 eV. Six slower ones hadn't ended, and neither search can find a mechanism that wasn't among its routes.", "In our DFT code, a finer k-mesh moved barriers and reaction energies by under 0.01 eV on average (under 1%), and by 0.17 eV at most.", "Energies are electronic ones, extrapolated to no smearing, with no zero-point, thermal or entropy terms and no spin–orbit coupling. They hold for this slab and coverage, and the slab's size wasn't varied for this case."], "doubts": ["Some of these results are doubtful; see the notes after them."], "reacting_bonds": {"site_and_mechanism": "SiH₃ goes to the Al adatom and H to the Al rest atom", "bonds_to_form": ["Si121–Al119", "H122–Al3"], "bonds_to_break": ["Si121–H122"]}, "outcome": "Two saddles were found on the path.", "values": [{"quantity": "barrier, with further reactions", "definition": "The energy of saddle 2 less that of intermediate 1. It's the path's largest rise from a minimum to a later saddle. It isn't that of the equation as written, since other bonds have changed too (in intermediate 1, Al3–Si121 and Al119–H123 formed, and Si121–H123 parted).", "eV": {"r²SCAN+rVV10": 0.48, "HSE06-D3(BJ)": 0.43, "rev-vdW-DF2": 0.37, "RPBE": 0.42}, "agreement": "The slab's 3 methods with dispersion span 0.11 eV, or 23% of r²SCAN+rVV10's value.", "zero_point_term_to_add_eV": {"r²SCAN+rVV10": -0.03}}, {"quantity": "saddle's energy from the gas", "definition": "The energy of saddle 1 less that of the reactants apart. It's negative where the saddle lies below the gas's level.", "eV": {"r²SCAN+rVV10": -0.39, "HSE06-D3(BJ)": -0.57, "rev-vdW-DF2": -0.35, "RPBE": 0.17}, "agreement": "The slab's 3 methods with dispersion agree on the sign, and span 0.22 eV, or 56% of r²SCAN+rVV10's value. RPBE, without dispersion, has the opposite sign to r²SCAN+rVV10.", "zero_point_term_to_add_eV": {"r²SCAN+rVV10": 0.01}}, {"quantity": "reverse barrier, out of an earlier well, with further reactions", "definition": "The energy of saddle 1 less that of intermediate 1. It's the largest such rise on the way back from the path's end. Intermediate 1 comes before the step's own change is complete, and from the path's end back to it the largest rise is only 0.36 eV in r²SCAN+rVV10. It isn't that of the equation as written, since other bonds have changed too (in intermediate 1, Al3–Si121 and Al119–H123 formed, and Si121–H123 parted).", "eV": {"r²SCAN+rVV10": 1.27, "HSE06-D3(BJ)": 1.26, "rev-vdW-DF2": 1.14, "RPBE": 1.15}, "agreement": "The slab's 3 methods with dispersion span 0.13 eV, or 10% of r²SCAN+rVV10's value.", "zero_point_term_to_add_eV": {"r²SCAN+rVV10": -0.03}}, {"quantity": "adsorption energy", "definition": "The energy of the path's start less that of the reactants apart. It's negative where the gas binds, before it reacts. Only places near the reacting sites were searched.", "eV": {"r²SCAN+rVV10": -0.58, "HSE06-D3(BJ)": -0.74, "rev-vdW-DF2": -0.53, "RPBE": 0.03}, "agreement": "The slab's 3 methods with dispersion agree on the sign, and span 0.21 eV, or 36% of r²SCAN+rVV10's value.", "zero_point_term_to_add_eV": {"r²SCAN+rVV10": 0.04}}, {"quantity": "reaction energy, with further reactions", "definition": "The energy of the path's end less that of the reactants apart. It's negative where the step releases energy. The product is the minimum in which this path ends, and may not be the lowest. It isn't that of the equation as written, since other bonds have changed too (in the path's end, Al119–H123 formed).", "eV": {"r²SCAN+rVV10": -1.54, "HSE06-D3(BJ)": -1.78, "rev-vdW-DF2": -1.49, "RPBE": -0.89}, "agreement": "The slab's 3 methods with dispersion agree on the sign, and span 0.29 eV, or 19% of r²SCAN+rVV10's value. RPBE, without dispersion, has the same sign as r²SCAN+rVV10.", "zero_point_term_to_add_eV": {"r²SCAN+rVV10": 0.01}}], "rate_constants": {"about": "log₁₀ of rates in s⁻¹ over one saddle at one site, by harmonic transition-state theory. Each takes its method's energies, and r²SCAN+rVV10's quantum vibrations of the atoms that the zero-point terms cover, with those under 50 cm⁻¹ raised to that. The spread is that of the methods with dispersion. It isn't the whole error, since tunnelling, other paths, anharmonic motion and the other atoms' entropy are left out. None is given where a barrier is too low for the theory, or from a molecule that the method binds by under 3kT. They haven't been checked against measurements, and aren't rates of growth or etching.", "tables": [{"of": "From the gas over saddle 1. It's for a free site and an ideal gas at 1 Torr, and holds while adsorbed molecules mostly desorb again. None is given where they would mostly fill the site.", "rates": [{"celsius": 1100, "log10_per_second": {"r²SCAN+rVV10": 4.3, "HSE06-D3(BJ)": null, "rev-vdW-DF2": 4.1, "RPBE": 2.2}}, {"celsius": 1350, "log10_per_second": {"r²SCAN+rVV10": 4.2, "HSE06-D3(BJ)": null, "rev-vdW-DF2": 4.1, "RPBE": 2.5}}, {"celsius": 1600, "log10_per_second": {"r²SCAN+rVV10": 4.2, "HSE06-D3(BJ)": 4.6, "rev-vdW-DF2": 4.0, "RPBE": 2.7}, "spread_in_decades": 0.6}]}]}, "notes": ["HSE06-D3(BJ)'s exact exchange is on VASP's coarser grid (PRECFOCK = Fast). "], "states": {"about": "All of these are r²SCAN+rVV10's, unless a key names another method. An atom's number is its place in the cell, and a bonded neighbour is any atom within about 1.3 times the sum of the covalent radii, which at a saddle can be a mere contact. Energies count from the surface before the step, with any arriving gas far away. An imaginary wavenumber is from DFT's curvature along a direction that the optimiser's model gave, so its size is roughly a lower limit. Stiff vibrations are the harmonic ones above 1300 cm⁻¹, of the atoms around the reacting bonds alone. A slab's gap and edges are those of the whole thin slab at its k-points, surface states and underside included, so they aren't the material's own. Those points omit Γ, so they can overstate even the slab's gap, and serve only to compare states. Where a molecule has no bound empty level, its LUMO is a state of its box. The dipole is the whole cell's, and is positive where its positive end is on top. Bader's charges are from VASP's smooth valence density, in basins that critic2 found, and in tests lay up to 0.23 e from those of our DFT code (about 6% of Si's, and 10% of H's). Bader's charges are left out where their basins were doubtful, and on a slab with covalent bonds between like atoms, where their signs can mislead. Hirshfeld's are on another scale, and are usually several times smaller. ", "in_order": [{"state": "the surface before the step", "is": "a minimum", "bonded_neighbours_Å": {"Al3": "N17 1.86, N13 1.86, N15 1.86", "Al119": "Al6 2.53, Al4 2.53, Al1 2.53"}, "hirshfeld_charges_e": {"Al3": 0.49, "Al119": -0.02}, "gap_eV": {"r²SCAN+rVV10": 1.51, "HSE06-D3(BJ)": 1.88}, "band_edges_from_the_vacuum_eV": {"r²SCAN+rVV10": {"highest_filled": -4.51, "lowest_empty": -3.0}, "HSE06-D3(BJ)": {"highest_filled": -4.66, "lowest_empty": -2.78}}, "dipole_e_Å": 0.69}, {"state": "the arriving gas", "is": "a molecule of SiH₄", "lengths_Å": {"Si121–H122": 1.48}, "stiff_vibrations_per_cm": [2233, 2243, 2243, 2244], "bonded_neighbours_Å": {"Si121": "H123 1.48, H124 1.48, H125 1.48, H122 1.48", "H122": "Si121 1.48"}, "bader_charges_e": {"Si121": 2.61, "H122": -0.66}, "hirshfeld_charges_e": {"Si121": 0.29, "H122": -0.07}, "homo_lumo_gap_eV": {"r²SCAN+rVV10": 8.75, "HSE06-D3(BJ)": 9.0}}, {"state": "the path's start", "is": "a minimum", "energy_eV": -0.58, "lengths_Å": {"Si121–Al119": 3.85, "H122–Al3": 1.79, "Si121–H122": 1.5}, "stiff_vibrations_per_cm": [2231, 2258, 2259, 2288], "bonded_neighbours_Å": {"Al3": "H122 1.79, N13 1.86, N17 1.86, N15 1.86", "Al119": "Al4 2.51, Al6 2.54, Al1 2.54", "Si121": "H123 1.48, H124 1.48, H125 1.48, H122 1.50", "H122": "Si121 1.50, Al3 1.79"}, "hirshfeld_charges_e": {"Al3": 0.43, "Al119": -0.03, "Si121": 0.31, "H122": -0.08}, "gap_eV": {"r²SCAN+rVV10": 1.45, "HSE06-D3(BJ)": 1.86}, "dipole_e_Å": 0.87}, {"state": "saddle 1", "is": "a saddle", "energy_eV": -0.39, "lengths_Å": {"Si121–Al119": 3.03, "H122–Al3": 1.82, "Si121–H122": 1.54}, "angles_deg": {"H122–Si121–Al119": 89, "Si121–H122–Al3": 154}, "stiff_vibrations_per_cm": [1979, 2029, 2163, 2289], "bonded_neighbours_Å": {"Al3": "H122 1.82, N17 1.87, N13 1.87, N15 1.87", "Al119": "Al6 2.51, Al1 2.55, Al4 2.56, Si121 3.03", "Si121": "H125 1.47, H124 1.49, H123 1.51, H122 1.54, Al119 3.03", "H122": "Si121 1.54, Al3 1.82"}, "hirshfeld_charges_e": {"Al3": 0.43, "Al119": -0.02, "Si121": 0.29, "H122": -0.08}, "gap_eV": {"r²SCAN+rVV10": 1.45, "HSE06-D3(BJ)": 1.83}, "dipole_e_Å": 0.81}, {"state": "intermediate 1", "is": "a minimum", "energy_eV": -1.66, "lengths_Å": {"Si121–Al119": 2.41, "H122–Al3": 1.67, "Si121–H122": 1.65}, "stiff_vibrations_per_cm": [1653, 1858, 2170, 2177], "bonded_neighbours_Å": {"Al3": "H122 1.67, N15 1.89, N17 1.89, N13 1.89, Si121 2.96", "Al119": "H123 1.66, Si121 2.41, Al4 2.53, Al6 2.73, Al1 2.75", "Si121": "H124 1.49, H125 1.49, H122 1.65, H123 1.88, Al119 2.41, Al3 2.96", "H122": "Si121 1.65, Al3 1.67"}, "hirshfeld_charges_e": {"Al3": 0.39, "Al119": 0.05, "Si121": 0.16, "H122": -0.09}, "gap_eV": {"r²SCAN+rVV10": 1.57, "HSE06-D3(BJ)": 1.94}, "dipole_e_Å": 0.63, "other_bonds_since_the_reactants": "Al3–Si121 and Al119–H123 formed, and Si121–H123 parted"}, {"state": "saddle 2", "is": "a saddle", "energy_eV": -1.18, "lengths_Å": {"Si121–Al119": 2.45, "H122–Al3": 1.59, "Si121–H122": 2.31}, "angles_deg": {"H122–Si121–Al119": 109, "Si121–H122–Al3": 122}, "stiff_vibrations_per_cm": [1450, 1903, 2136, 2219], "bonded_neighbours_Å": {"Al3": "H122 1.59, N15 1.91, N17 1.93, N13 1.93", "Al119": "H123 1.77, Si121 2.45, Al4 2.51, Al6 2.63", "Si121": "H124 1.48, H125 1.49, H123 1.65, Al119 2.45, Al1 2.73", "H122": "Al3 1.59"}, "hirshfeld_charges_e": {"Al3": 0.34, "Al119": 0.1, "Si121": 0.17, "H122": -0.15}, "gap_eV": {"r²SCAN+rVV10": 1.25, "HSE06-D3(BJ)": 1.65}, "dipole_e_Å": 0.74, "other_bonds_since_the_reactants": "Al1–Si121 and Al119–H123 formed"}, {"state": "the path's end", "is": "a minimum", "energy_eV": -1.54, "lengths_Å": {"Si121–Al119": 2.57, "H122–Al3": 1.59, "Si121–H122": 3.45}, "stiff_vibrations_per_cm": [1584, 1875, 2190, 2209], "bonded_neighbours_Å": {"Al3": "H122 1.59, N15 1.93, N17 1.94, N13 1.94", "Al119": "H123 1.80, Al6 2.55, Al4 2.55, Si121 2.57", "Si121": "H124 1.48, H125 1.48, H123 1.60, Al119 2.57, Al1 2.60", "H122": "Al3 1.59"}, "hirshfeld_charges_e": {"Al3": 0.33, "Al119": 0.12, "Si121": 0.16, "H122": -0.17}, "gap_eV": {"r²SCAN+rVV10": 0.98, "HSE06-D3(BJ)": 1.38}, "dipole_e_Å": 0.78, "other_bonds_since_the_reactants": "Al1–Si121 and Al119–H123 formed, and Al1–Al119 parted"}]}, "structures": {"about": "Positions in Å of the reacting groups and the atoms that hold them, with the vacuum along +z. The slab is periodic in its plane, so two bonded atoms may be printed a cell apart. The minima and saddles are r²SCAN+rVV10's.", "the path's start": "Al1 3.60 0.03 16.16; Al3 0.90 1.55 15.97; Al4 6.26 1.55 16.14; Al6 3.60 3.08 16.16; N13 1.80 -0.01 15.51; N15 -0.91 1.55 15.51; N17 1.80 3.12 15.51; Al119 4.53 1.55 17.96; Si121 0.91 1.56 19.27; H122 0.88 1.55 17.76; H123 1.62 2.79 19.67; H124 -0.50 1.55 19.70; H125 1.63 0.33 19.67", "saddle 1": "Al1 3.60 0.05 16.16; Al3 0.89 1.55 16.01; Al4 6.24 1.55 16.13; Al6 3.60 3.07 16.14; N13 1.80 -0.01 15.51; N15 -0.91 1.55 15.51; N17 1.80 3.11 15.51; Al119 4.47 1.61 17.98; Si121 1.72 1.11 19.15; H122 1.11 1.58 17.82; H123 2.92 1.84 19.70; H124 0.58 1.55 20.01; H125 1.88 -0.34 19.21", "saddle 2": "Al1 3.57 0.07 16.11; Al3 0.88 1.54 16.16; Al4 6.25 1.52 16.08; Al6 3.60 3.09 16.12; N13 1.80 -0.01 15.48; N15 -0.92 1.55 15.50; N17 1.81 3.11 15.52; Al119 4.84 1.92 18.12; Si121 2.92 0.51 18.72; H122 1.02 1.39 17.74; H123 4.33 0.91 19.48; H124 2.06 1.32 19.62; H125 2.89 -0.89 19.25", "the path's end": "Al1 3.59 0.01 16.08; Al3 0.89 1.55 16.23; Al4 6.25 1.54 16.13; Al6 3.56 3.09 16.10; N13 1.80 0.00 15.51; N15 -0.91 1.56 15.53; N17 1.78 3.12 15.51; Al119 4.70 2.00 18.10; Si121 3.81 -0.35 18.65; H122 1.05 1.53 17.81; H123 4.15 0.98 19.47; H124 2.56 -0.68 19.37; H125 4.92 -1.20 19.15"}, "notes_on_the_results": {"doubts": ["At the path's end one of a fragment's own H atoms bridges to its site. The equation's product has no such bridge, and the way on to it wasn't calculated.", "By intermediate 1, Al3–Si121 and Al119–H123 formed, and Si121–H123 parted too. The equation doesn't show that, and the energies include it.", "The barrier counts from intermediate 1, in which a bond has already changed, and which lies 1.08 eV below the whole adsorbed gas."]}, "run_times": ["relaxations with the learned potential PET-MAD and D3(BJ) (120 atoms): 44 s on 8 vCPUs (AMD EPYC).", "search for the step's paths with the learned potential PET-MAD and D3(BJ) (125 atoms): 5,772 s on 16 vCPUs (AMD EPYC).", "r²SCAN+rVV10 relaxation in VASP, with the learned potential PET-MAD choosing the steps, 3 runs (120 to 125 atoms): 884 to 1,608 s each on 32 vCPUs (AMD EPYC).", "r²SCAN+rVV10 single point in VASP, after a rough start in RPBE, 8 runs (120 to 125 atoms): 283 to 535 s each on 32 vCPUs (AMD EPYC, Intel Xeon).", "r²SCAN+rVV10 relaxation of a molecule in VASP, with the learned potential PET-MAD choosing the steps (5 atoms): 106 s on 8 vCPUs (AMD EPYC).", "r²SCAN+rVV10 single point of a molecule in VASP, after a rough start in RPBE (5 atoms): 117 s on 8 vCPUs (AMD EPYC).", "r²SCAN+rVV10 search for saddles and their ends in VASP, with the learned potential PET-MAD choosing the steps (125 atoms): 6,977 s on 32 vCPUs (AMD EPYC).", "rev-vdW-DF2 single point of a molecule in VASP, after a rough start in RPBE (5 atoms): 42 s on 8 vCPUs (AMD EPYC).", "RPBE single point of a molecule in VASP, after a rough start in RPBE (5 atoms): 26 s on 8 vCPUs (AMD EPYC).", "HSE06-D3(BJ) single point of a molecule in VASP, after a rough start in RPBE (5 atoms): 40 s on 8 vCPUs (AMD EPYC).", "rev-vdW-DF2 single point in VASP, after a rough start in RPBE, 6 runs (120 to 125 atoms): 304 to 689 s each on 16 vCPUs (AMD EPYC, Intel Xeon).", "RPBE single point in VASP, after a rough start in RPBE, 6 runs (120 to 125 atoms): 285 to 602 s each on 16 vCPUs (AMD EPYC, Intel Xeon).", "HSE06-D3(BJ) single point in VASP, after a rough start in RPBE, 6 runs (120 to 125 atoms): 1,385 to 4,332 s each on 32 vCPUs (AMD EPYC, Intel Xeon).", "r²SCAN+rVV10 force constants by finite differences in VASP, 6 runs (120 to 125 atoms): 6,438 to 11,672 s each on 32 vCPUs (AMD EPYC, Intel Xeon).", "r²SCAN+rVV10 force constants by finite differences in VASP (5 atoms): 752 s on 8 vCPUs (AMD EPYC).", "search for the lowest product with the learned potential PET-MAD and D3(BJ) (125 atoms): 451 s on 16 vCPUs (AMD EPYC)."]}